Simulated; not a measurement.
{"formula": "ZrN", "space_group": "Fm-3m", "property": "vacancy", "of": {"defect": "Zr vacancy", "charge": 0}, "method": {"name": "r²SCAN supercell, relaxed in a fixed cell", "program": "dft", "known_error": "In 25 pure metals the vacancy's energy was 0.3 eV from the measured one on average and up to 1.1 eV off; no alloy or metallic compound was checked, and of magnetic compounds only two oxides, whose O vacancies were 0.3 and 0.9 eV too high."}, "notes": ["It is in a supercell of 54 atoms that repeats every 9.7 Å.", "In the compound the chemical potential of Zr is at most its element's, and wherever it is lower, the vacancy costs less by as much."], "caution": "The crystal's structure or ground state is in some doubt; see the notes after the results.", "values": {"formation_energy_with_its_atom_put_in_its_element_eV": 2.55, "the_same_with_no_atom_moved_eV": 3.5, "element_as": "ω-Zr (space group P6/mmm, lower in r²SCAN than its usual form)", "change_of_net_moment_muB": 0.0}, "structure": {"cell": {"a": 4.586}, "sites": [["Zr", "4a", 0, 0, 0], ["N", "4b", 0.5, 0.5, 0.5]], "relaxed_in": "r²SCAN", "starting_structure": "a measured one from the Crystallography Open Database"}, "ground_state": {"method": "r²SCAN", "program": "dft", "energy_above_hull_meV_per_atom": 0, "magnetic_order": "none"}, "notes_on_the_results": {"notes": ["Relaxing moves the nearest atoms: 6 N by 0.09 Å outwards on average.", "A learned potential (PET-OMat) gave DFT its first guess, and found no other low minimum by pushing the atoms around this vacancy.", "The remaining notes are on the crystal's structure and ground state.", "Learned potentials relaxed some other structures of this formula and put them higher, and DFT didn't calculate them, so one may still be lower."]}, "run_times": {"this_property": ["The learned potential PET-OMat, relaxations of a supercell with a vacancy (53 atoms, 1 defect position): 20 s on 16 vCPUs (Intel Xeon).", "r²SCAN relaxation in a fixed cell, 2 runs (3×3×3 k-mesh, 4 steps): 18 s (54 atoms) and 19 s (53 atoms) on 16 vCPUs (AMD EPYC).", "r²SCAN single point, 3 runs (53 atoms): from 14 s (6×6×6 k-mesh) to 28 s (3×3×3 k-mesh, spin-polarised) on 16 vCPUs (AMD EPYC), summing to 57 s.", "r²SCAN single point, 3 runs: from 1 s (2 atoms, 18×18×18 k-mesh) to 13 s (53 atoms, 3×3×3 k-mesh) on 4 vCPUs (AMD EPYC), summing to 15 s.", "Together these used 31 vCPU-minutes.", "Its runs, timed or not, include those on the perfect crystal, but not any shared ones behind its element's energy."]}}